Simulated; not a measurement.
{"formula": "Rb2SrI3Br", "space_group": "Immm", "property": "refractive index and optical absorption", "method": {"name": "r²SCAN+rVV10 by independent particles, moved to HSE06's gap, without excitons, local fields, phonons or spin–orbit coupling", "program": "dft", "known_error": "In our tests on 54 crystals with direct gaps over 1.2 eV, it missed the refractive index measured below the gap by 3% on average, while Abbe numbers were about a quarter too high, and absorption near the edge was often only half the measured."}, "notes": ["If p, d or f levels of I form a band edge, spin–orbit coupling mixes them, which can shrink the spread between polarisations.", "The onsets rest on HSE06's gap, which is too narrow in such halides, and leave out excitons, which lower a real edge and so take back part of that error. In our tests on five, that gap lay from 1.5 eV under the measured edge of absorption to 0.3 above it.", "The remaining notes are on the crystal's structure and ground state.", "The gap of a halide in r²SCAN+rVV10 is typically 25 to 35% too narrow, by our tests.", "With spin–orbit coupling a gap in r²SCAN+rVV10 is usually too narrow, so it needn't be nearer the real one than the gap without."], "caution": "Some of these results are doubtful; see the notes after them.", "structure": {"cell": {"a": 5.835, "b": 6.262, "c": 18.646}, "sites": [["Rb", "4i", 0, 0, 0.3633], ["Sr", "2a", 0, 0, 0], ["I", "2d", 0.5, 0, 0.5], ["I", "4i", 0, 0, 0.1727], ["Br", "2b", 0, 0.5, 0.5]], "relaxed_in": "r²SCAN+rVV10", "starting_structure": "a calculated one from the Alexandria database"}, "values": {"refractive_index_at_long_wavelengths": 1.71, "electronic_permittivity": 2.94, "refractive_index_at_589_nm": 1.75, "refractive_index_at_589_nm_by_polarisation": {"along a": 1.74, "along b": 1.76, "along c": 1.77}, "birefringence_at_long_wavelengths": 0.025, "birefringence_at_589_nm": 0.029, "abbe_number": 26, "onset_of_direct_absorption_at_1_per_μm_eV": 4.71, "onset_above_band_gap_eV": 0.14, "onset_of_direct_absorption_at_10_per_μm_eV": 5.52, "direct_absorption_at_589_nm_per_μm": 0, "efficiency_of_an_ideal_solar_cell_0.5_μm_thick_by_direct_absorption_percent": 0.0}, "ground_state": {"method": "r²SCAN+rVV10", "program": "dft", "energy_above_hull_meV_per_atom": 77, "magnetic_order": "none"}, "notes_on_the_results": {"notes": ["Every transition is moved up by 0.45 eV, which makes the least direct gap 4.65 eV, as in HSE06. The band gap in HSE06 is 4.58 eV, and without phonons nothing is absorbed between the two.", "The transition across r²SCAN+rVV10's least direct gap, at Γ, is allowed: its Kane energy 2|p|²/m is 3.15 eV, as a mean over polarisations (4.2 along a, 5.2 along b and 0.00 along c). That is summed over the 2 transitions within about 0.03 eV of the lowest. Another strong transition lies only 0.15 eV higher, and isn't counted.", "Some polarisation reaches 1 per μm at 4.68 eV, and at 4.81 eV all of them do, a spread of 0.13 eV. By axis, it is first reached at 4.68 eV along a, 4.69 eV along b and 4.81 eV along c.", "Up to 12 eV, the mean ε₂, smoothed by 0.1 eV, has peaks of 4.5 at 7.1 eV and 4.9 at 8.3 eV.", "Spin–orbit coupling, which is left out, narrows the least direct gap by 0.30 eV, and may move the onsets by as much."]}, "run_times": {"this_property": ["HSE06 single point with band energies (7 atoms, 15 k-points, bands at 6 k-points): 16 s on 16 vCPUs (Intel Xeon).", "r²SCAN+rVV10 single point with independent-particle optics (7 atoms, 64 k-points, 104 bands, k·p interpolation between the k-points): 72 s on 4 vCPUs (Intel Xeon).", "r²SCAN+rVV10 single point with independent-particle optics (7 atoms, 64 k-points, 1 k-point for the optics, 30 empty bands): 47 s on 4 vCPUs (Intel Xeon).", "Together these used 12 vCPU-minutes."]}}